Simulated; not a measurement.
{"formula": "RbSrTaS4", "space_group": "P2_1/m", "property": "effective masses", "method": {"name": "r²SCAN+rVV10 without spin–orbit coupling or phonons, as the bare bands' conductivity masses, averaged over each edge's carriers at 300 K", "program": "The DFT code and BoltzTraP2 26.3.1", "known_error": "In our tests against HSE06 with spin–orbit coupling, r²SCAN's mean masses were 8% off for the electrons of 12 semiconductors and 13% off for the holes of nine, which were mostly too light."}, "notes": ["A carrier's mass is the harmonic mean over directions.", "The distance to the next band is the least at one k-point, among the states within 0.1 eV of the edge.", "Coordinates of k are in the reciprocal axes of the conventional cell.", "The remaining notes are on the crystal's structure and ground state.", "The gap in r²SCAN+rVV10 is typically 20 to 30% too narrow, by our tests."], "values": {"electron_mass_mₑ": 1.3, "electron_masses_by_direction_mₑ": {"along b": 0.7, "at 13° from c": 1.6, "at 13° from the normal to the bc plane": 4.2}, "electron_density_of_states_mass_mₑ": 1.8, "effective_density_of_conduction_states_at_300_K_per_cm3": 6e+19, "conduction_bottom_at": "Γ", "distance_to_the_next_conduction_band_eV": 0.28, "hole_mass_mₑ": 1.4, "hole_masses_by_direction_mₑ": {"along b": 0.56, "at 18° from [10−1]": 3.7, "at 3° from [101]": 12}, "hole_density_of_states_mass_mₑ": 3.9, "effective_density_of_valence_states_at_300_K_per_cm3": 1.9e+20, "valence_top_at": "near k = (0.33, 0, 0.25)", "distance_to_the_next_valence_band_eV": 0.02}, "structure": {"cell": {"a": 6.967, "b": 6.883, "c": 8.99, "beta": 107.9}, "sites": [["Rb", "2e", 0.2214, 0.25, 0.4338], ["Sr", "2e", 0.2697, 0.25, 0.9486], ["Ta", "2e", 0.7129, 0.25, 0.8144], ["S", "2e", 0.9048, 0.25, 0.0684], ["S", "2e", 0.9105, 0.25, 0.6554], ["S", "4f", 0.5008, 0.0073, 0.2284]], "relaxed_in": "r²SCAN+rVV10", "starting_structure": "a calculated one from the Alexandria database"}, "ground_state": {"method": "r²SCAN+rVV10", "program": "dft", "energy_above_hull_meV_per_atom": 0, "magnetic_order": "none"}, "run_times": {"this_property": ["r²SCAN+rVV10 single point with band energies, 5 runs (14 atoms, 24 k-points): from 8 s (bands at 42 k-points) to 17 s (bands at 320 k-points) on 16 vCPUs (AMD EPYC), summing to 68 s.", "r²SCAN+rVV10 single point with band energies (14 atoms, 24 k-points, bands at 1 k-point): 7 s on 4 vCPUs (AMD EPYC).", "BoltzTraP2, band interpolation and Boltzmann transport (14 atoms, 8 bands, 506 irreducible k-points): 6 s on 4 vCPUs (AMD EPYC).", "Together these used 19 vCPU-minutes."]}}